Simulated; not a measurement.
{"formula": "Al2SnTe", "space_group": "I-42d", "property": "spin–orbit splittings at the band edges", "method": {"name": "r²SCAN with spin–orbit coupling", "program": "dft", "known_error": "In our tests on 11 semiconductors with no atom heavier than tellurium, r²SCAN's split-off energies were typically 5% under the measured ones (in Carrier and Wei, arXiv:cond-mat/0403409), while its gaps are usually too narrow, and its spin splittings have had only one test against measurement (Sakano et al., arXiv:1205.3005)."}, "notes": ["The bands, and so the gap, were made self-consistent with spin–orbit coupling, with no atom moved.", "Coordinates of k are in the reciprocal axes of the conventional cell.", "The remaining notes are on the crystal's structure and ground state.", "The gap in r²SCAN+rVV10 is typically 20 to 30% too narrow, by our tests.", "With spin–orbit coupling a gap in r²SCAN+rVV10 is usually too narrow, so it needn't be nearer the real one than the gap without."], "structure": {"cell": {"a": 6.21, "c": 12.451}, "sites": [["Al", "8d", 0.2336, 0.25, 0.125], ["Sn", "4a", 0, 0, 0], ["Te", "4b", 0, 0, 0.5]], "relaxed_in": "r²SCAN+rVV10", "starting_structure": "a calculated one from the Alexandria database"}, "values": {"r²SCAN_gap_without_the_coupling_eV": 1.38, "r²SCAN_gap_with_the_coupling_eV": 1.21, "valence_top_at": "near k = (0.01, 0, 0)", "conduction_bottom_at": "near k = (0.11, 0, 1)", "valence_split_off_energy_eV": 0.57, "valence_spin_splitting_meV": 6, "conduction_spin_splitting_meV": 0}, "ground_state": {"method": "r²SCAN+rVV10", "program": "dft", "energy_above_hull_meV_per_atom": 82, "magnetic_order": "none"}, "notes_on_the_results": {"notes": ["Without the coupling, the valence edge at Γ has three levels within 28 meV. With it, the second pair of levels there lies 1.5 meV lower than the first, and the third 566 meV lower. That fits one threefold level which the crystal field has split, with a split-off energy of 565 meV, though the levels' orbitals weren't examined.", "Without the coupling, the conduction edge isn't a threefold level that lies clear of the other bands, so it gets no split-off energy.", "Spins at the valence edge: the band's two branches lie 6.2 meV apart. The edge lies 0.014 Å⁻¹ from Γ, where time reversal makes them meet, and 1.6 meV higher than the band there. At Γ the level is fourfold, or nearly, so no one linear coefficient describes it. In the directions that were tried, a step of 0.004 Å⁻¹ parts the two levels nearest the gap as an α of up to 0.16 eV Å would, which doesn't count.", "Spins at the conduction edge: the band's two branches lie within 1 meV of each other. The edge lies 0.112 Å⁻¹ from the zone-boundary point k = (0, 0, 1), where time reversal makes them meet, and 20 meV lower than the band there. That is more than the splitting, so the edge has been moved by something else, and no linear coefficient describes it."]}, "run_times": {"this_property": ["r²SCAN single point, 2 runs (8 atoms): 4 s (36 k-points) and 6 s (144 k-points) on 4 vCPUs (AMD EPYC).", "r²SCAN single point with band energies, 3 runs (8 atoms, 36 k-points): from 9 s (bands at 10 k-points) to 13 s (bands at 49 k-points) on 4 vCPUs (AMD EPYC), summing to 33 s.", "r²SCAN+SOC single point with band energies (8 atoms, 36 k-points, with a search for the band edges over many further k-points): 18 s on 16 vCPUs (AMD EPYC).", "Together these used 7.7 vCPU-minutes."]}}